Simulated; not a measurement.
{"material": "amorphous Al₃₉Sr₂₆Hf₂₃Sc₁₂ oxide", "family": "amorphous high-κ oxides", "design": {"base": "Al", "second": "Hf", "second_percent": 23, "third": "Sc", "third_percent": 12, "fourth": "Sr", "fourth_percent": 26, "nitrogen": 0}, "nominal_atomic_percent": {"Al": 15.69, "Hf": 9.26, "O": 59.76, "Sc": 4.83, "Sr": 10.46}, "method": "One cell of this glass, which learned potentials quenched from the melt and DFT then relaxed. One cell's values scatter about the glass's. Springs kept the hot anions from pairing. So fast a quench leaves more disorder than a real glass has, and the composition may really crystallise or unmix. VASP then calculated the cells in r²SCAN+rVV10 at one k-point, without spin. A cell counts as relaxed if no force is over 0.15 eV/Å. A learned potential proposes how the ions follow a strain or a field, and directions in which it slides are pinned. That can leave one cell's modulus a fifth too high. The moduli are Voigt's averages, an upper bound. Neighbours are counted within 1.32 times the cation's usual distance to its three nearest anions, and their means are over the cations. The mean bond length averages each kind of bond's median. The formation energy is from the elements' crystals and molecules, whose runs had their own cutoff and k-meshes, with no correction. The electrons' responses are plain r²SCAN's. The spectrum is of independent electrons on a finer mesh, with the empty bands raised by HSE06's shift. Tauc's line is fitted where α is 30,000 to 200,000 per cm, and no gap is given where it ends well below the cells' lowest transitions. The index is at 633 nm, from ε∞ in a finite field, with that spectrum's dispersion.", "check_against_measurements": {"summary": "Against measurements on dense films and bulk glasses of oxides and oxynitrides, this method's mean error, and its root-mean-square error in a change, were: density 1% low and 5% (45 cases); Young's modulus 18% low and 21% (29 cases); index 1% high and 3% (34 cases); dielectric constant κ 3% low and 37% (76 cases); Tauc gap 13% low and 23% (31 cases, and 1 with no value). Over amorphous materials of all sorts, they were 1% high and 2% for 50 bond lengths, and 1% high and 13% for 53 coordination numbers. No formation energy or thermal conductivity was compared.", "properties": {"density": {"bar": "met", "least_change_taken_as_resolved": "12%"}, "Young's modulus": {"bar": "missed, with an error in a change of 21% (23% among films), against a bar of 11% and 64% for predicting no change", "least_change_taken_as_resolved": "26%"}, "refractive index": {"bar": "missed, with an error in a change of 4.1% among films, against a bar of 3.5% and 19% for predicting no change", "least_change_taken_as_resolved": "7%"}, "dielectric constant κ": {"bar": "missed, with an error in a change of 37% (45% among films), against a bar of 15% and 90% for predicting no change", "least_change_taken_as_resolved": "57%"}, "Tauc gap": {"bar": "missed, with an error in a change of 23%, against a bar of 9% and 39% for predicting no change", "least_change_taken_as_resolved": "26%"}, "mean bond length": {"bar": "missed, with an error in a change of 2.7% among films, against a bar of 2% and 22% for predicting no change", "least_change_taken_as_resolved": "4%"}, "mean coordination number": {"bar": "missed, with an error in a change of 13% (15% among films), against a bar of 10% and 69% for predicting no change", "least_change_taken_as_resolved": "17%"}}}, "atoms_in_the_cell": {"Al": 15, "Hf": 9, "O": 58, "Sc": 5, "Sr": 10}, "density_g_per_cm3": 5.117, "youngs_modulus_gpa": 96.451, "mean_coordination": 5.513, "mean_bond_length_angstrom": 2.166, "formation_energy_ev_per_atom": -3.446, "bulk_modulus_gpa": 79.866, "shear_modulus_gpa": 37.133, "failures": [], "structure_from_the_learned_potential": {"cubic_cell_side_angstrom": 10.95, "positions_angstrom": {"Al": [[5.093, 9.992, 10.501], [3.384, 6.818, 9.183], [4.847, 7.028, 3.581], [1.116, 7.801, 7.201], [5.768, 7.015, 0.424], [2.026, 4.092, 2.785], [6.49, 8.409, 5.902], [3.025, 7.285, 1.392], [10.443, 0.381, 1.262], [0.816, 10.794, 6.454], [0.219, 3.318, 1.117], [8.751, 6.91, 2.895], [6.622, 4.851, 2.585], [9.407, 3.814, 7.377], [4.254, 8.921, 7.756]], "Hf": [[5.975, 1.813, 0.718], [2.192, 4.434, 7.803], [0.339, 6.308, 1.164], [7.794, 1.258, 9.057], [2.916, 2.084, 4.628], [7.833, 10.026, 1.321], [10.714, 5.876, 9.075], [2.565, 0.775, 1.245], [6.775, 2.708, 6.095]], "O": [[9.175, 10.903, 2.553], [4.009, 6.906, 10.914], [8.912, 5.142, 8.448], [10.514, 7.207, 2.713], [3.619, 3.732, 3.493], [3.403, 0.759, 3.158], [6.434, 4.512, 4.287], [0.159, 3.799, 7.886], [2.601, 8.205, 8.139], [9.944, 6.818, 10.673], [6.2, 8.709, 0.21], [10.008, 2.134, 1.492], [8.45, 10.493, 8.205], [2.335, 2.891, 9.055], [7.133, 7.215, 7.081], [8.983, 4.265, 5.714], [4.103, 1.853, 0.305], [6.348, 1.314, 7.458], [1.807, 5.911, 9.479], [0.861, 0.279, 8.133], [1.113, 6.069, 6.87], [10.932, 4.471, 10.773], [2.384, 5.654, 1.821], [10.301, 0.29, 5.586], [0.934, 9.028, 5.957], [1.92, 2.899, 1.417], [7.607, 9.669, 5.438], [9.466, 2.121, 9.681], [5.573, 6.233, 2.072], [8.234, 5.412, 2.213], [1.227, 3.078, 4.169], [4.952, 7.556, 8.579], [4.479, 10.218, 8.869], [4.92, 2.171, 5.36], [2.314, 0.514, 5.772], [6.277, 7.337, 4.529], [9.487, 10.189, 0.12], [3.58, 10.183, 0.472], [0.219, 4.572, 2.423], [4.003, 5.221, 8.527], [7.662, 1.488, 4.845], [3.79, 6.239, 4.718], [6.668, 2.697, 9.987], [6.623, 0.125, 10.491], [10.738, 7.82, 8.373], [3.008, 3.552, 6.27], [8.013, 8.376, 2.351], [6.167, 4.574, 6.779], [8.551, 2.291, 7.295], [6.338, 3.529, 1.554], [1.521, 7.887, 0.794], [0.894, 0.864, 10.897], [0.954, 10.766, 2.24], [4.907, 9.201, 6.168], [6.667, 6.05, 10.235], [6.454, 0.373, 2.065], [3.821, 8.142, 2.691], [8.956, 6.864, 4.658]], "Sc": [[6.049, 5.9, 8.323], [8.454, 0.244, 6.367], [7.547, 5.802, 5.533], [4.504, 4.53, 5.143], [0.452, 1.918, 9.183]], "Sr": [[10.95, 5.467, 4.763], [8.362, 8.342, 9.194], [9.775, 2.123, 3.887], [5.753, 0.077, 4.271], [8.316, 4.279, 10.858], [2.349, 9.585, 3.906], [3.541, 4.171, 10.915], [3.924, 1.368, 7.845], [0.909, 9.487, 10.014], [9.75, 9.255, 4.164]]}}, "structure_relaxed_by_dft": {"cubic_cell_side_angstrom": 10.945, "positions_angstrom": {"Al": [[5.092, 9.976, 10.502], [3.384, 6.823, 9.185], [4.841, 7.026, 3.583], [1.116, 7.799, 7.19], [5.765, 7.003, 0.439], [2.037, 4.1, 2.789], [6.482, 8.403, 5.901], [3.022, 7.296, 1.392], [10.434, 0.385, 1.259], [0.823, 10.791, 6.454], [0.225, 3.328, 1.116], [8.743, 6.904, 2.893], [6.618, 4.831, 2.592], [9.403, 3.795, 7.391], [4.242, 8.922, 7.755]], "Hf": [[5.966, 1.801, 0.704], [2.194, 4.437, 7.813], [0.339, 6.307, 1.158], [7.785, 1.25, 9.032], [2.926, 2.098, 4.642], [7.828, 10.015, 1.309], [10.706, 5.868, 9.06], [2.561, 0.785, 1.249], [6.803, 2.728, 6.058]], "O": [[9.157, 10.904, 2.543], [4.009, 6.91, 10.913], [8.898, 5.134, 8.442], [10.5, 7.206, 2.704], [3.629, 3.737, 3.495], [3.393, 0.772, 3.158], [6.443, 4.482, 4.296], [0.162, 3.801, 7.887], [2.595, 8.195, 8.138], [9.939, 6.823, 10.657], [6.201, 8.698, 0.217], [10.006, 2.139, 1.475], [8.443, 10.473, 8.194], [2.337, 2.894, 9.061], [7.132, 7.218, 7.084], [8.957, 4.248, 5.727], [4.093, 1.851, 0.284], [6.374, 1.3, 7.425], [1.806, 5.915, 9.477], [0.849, 0.269, 8.136], [1.104, 6.062, 6.872], [10.923, 4.477, 10.763], [2.387, 5.662, 1.823], [10.302, 0.291, 5.587], [0.945, 9.031, 5.951], [1.926, 2.903, 1.419], [7.595, 9.655, 5.416], [9.461, 2.139, 9.648], [5.573, 6.22, 2.085], [8.231, 5.398, 2.22], [1.238, 3.101, 4.181], [4.955, 7.561, 8.577], [4.48, 10.218, 8.871], [4.926, 2.184, 5.358], [2.321, 0.526, 5.785], [6.266, 7.309, 4.545], [9.486, 10.187, 0.114], [3.596, 10.185, 0.499], [0.232, 4.578, 2.417], [4.004, 5.225, 8.524], [7.667, 1.48, 4.821], [3.78, 6.238, 4.72], [6.658, 2.687, 9.966], [6.628, 0.114, 10.477], [10.718, 7.813, 8.345], [3.012, 3.556, 6.277], [7.998, 8.367, 2.348], [6.152, 4.578, 6.779], [8.549, 2.277, 7.28], [6.323, 3.519, 1.548], [1.516, 7.892, 0.792], [0.893, 0.859, 10.897], [0.939, 10.78, 2.259], [4.903, 9.198, 6.167], [6.652, 6.028, 10.244], [6.441, 0.363, 2.048], [3.825, 8.142, 2.693], [8.949, 6.857, 4.657]], "Sc": [[6.04, 5.892, 8.326], [8.439, 0.235, 6.354], [7.544, 5.809, 5.547], [4.504, 4.536, 5.162], [0.457, 1.914, 9.181]], "Sr": [[10.931, 5.442, 4.765], [8.342, 8.318, 9.171], [9.791, 2.103, 3.878], [5.75, 0.078, 4.256], [8.306, 4.263, 10.852], [2.352, 9.595, 3.906], [3.56, 4.176, 10.922], [3.959, 1.386, 7.859], [0.841, 9.47, 10.009], [9.759, 9.252, 4.147]]}}, "run_times": ["melt and quench on the learned potential PET-MAD-S 1.6 (with VASP's single points, to correct its pressure), 6 runs (97 to 99 atoms): 5,646 to 6,748 s each on 4 vCPUs (AMD EPYC).", "r²SCAN+rVV10 relaxation in VASP, 6 runs (97 to 99 atoms): 391 to 1,497 s each on 16 vCPUs (AMD EPYC, Intel Xeon).", "r²SCAN response to a field in VASP, 4 runs (97 to 99 atoms): 1,035 to 1,874 s each on 16 vCPUs (AMD EPYC, Intel Xeon).", "r²SCAN+rVV10 force constants in VASP, 4 runs (97 to 99 atoms): 534 to 1,041 s each on 16 vCPUs (AMD EPYC, Intel Xeon).", "r²SCAN+rVV10 elastic constants in VASP, 5 runs (97 to 99 atoms): 1,187 to 2,754 s each on 16 vCPUs (AMD EPYC, Intel Xeon).", "HSE06 levels in VASP, 4 runs (97 to 99 atoms): 133 to 271 s each on 16 vCPUs (AMD EPYC, Intel Xeon).", "r²SCAN optical spectrum in VASP, 4 runs (97 to 99 atoms): 761 to 1,243 s each on 16 vCPUs (AMD EPYC).", "r²SCAN+rVV10 elastic constants in VASP, with no result: 1,910 s on 16 vCPUs (Intel Xeon)."]}